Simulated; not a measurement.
{"formula": "AuAsTeO6", "space_group": "P-31c", "property": "Mössbauer parameters", "of": {"nucleus": "197Au"}, "method": {"name": "r²SCAN", "program": "dft", "known_error": "Those of linear gold(I) were 11 to 38% too small, and those of square-planar gold(III) up to 1.9 mm/s off, most of all where the measured one is near zero."}, "notes": ["Spin–orbit coupling is left out, which can move the gradients at and beside Au and Te. In our tests it moved some heavy elements' by next to nothing, and Bi's in Bi₂Se₃ by over half.", "The line was fitted to shifts from −1.47 to +2.45 mm/s, so one outside that range may be further off."], "caution": "The crystal's structure or ground state is in some doubt; see the notes after the results.", "structure": {"cell": {"a": 5.04, "c": 10.705}, "sites": [["Au", "2b", 0, 0, 0], ["As", "2c", "1/3", "2/3", 0.25], ["Te", "2d", "2/3", "1/3", 0.25], ["O", "12i", 0.0136, 0.3844, 0.1513]], "relaxed_in": "r²SCAN", "starting_structure": "a guess, made by putting other elements into a known structure and scaling its cell"}, "values": {"sites": {"Au": {"isomer_shift_mm_per_s": null, "quadrupole_splitting_mm_per_s": -0.79, "Vzz_1e21_V_per_m2": -7.41, "asymmetry": 0, "Vzz_axis": "along c"}}}, "ground_state": {"method": "r²SCAN", "program": "dft", "energy_above_hull_meV_per_atom": 132, "magnetic_order": "none"}, "notes_on_the_results": {"notes": ["The parameters are for atoms at rest. Velocities are for the γ ray of 77.3 keV. The splitting has the sign of eQVzz, for the ground level's tabulated quadrupole moment Q of +547 mb (Stone, IAEA, INDC(NDS)-0833, 2021).", "At Au the isomer shift comes out as −9.74 mm/s.", "By Löwdin's projections in the DFT code, Au's d orbitals hold 9.87 electrons, and dxy + dx²−y² − (dxz + dyz)/2 − dz² is 0.00, with z along the axis of Vzz. These counts move charge from anions to cations, so they compare only between sites with like neighbours, and to about 0.03 electron. A positive imbalance makes Vzz more positive, but uneven p orbitals, which aren't counted, often outweigh it.", "The isomer shift is against a source in Pt, from the density at the nucleus by a straight line that is fitted to the measured shifts of 12 sites. It misses those by nearly a fifth of their range, so the shift isn't given as a value.", "The remaining notes are on the crystal's structure and ground state.", "The ground state's bands, in r²SCAN, touch or overlap only slightly, and that functional can close a real gap."]}, "run_times": {"this_property": ["r²SCAN single point with electric field gradients (18 atoms, 1,014 k-points): 72 s on 4 vCPUs (Intel Xeon).", "r²SCAN single point with electric field gradients on a coarser k-mesh as a check (18 atoms, 500 k-points): 47 s on 4 vCPUs (Intel Xeon).", "r²SCAN single point (18 atoms, 500 k-points): 11 s on 16 vCPUs (AMD EPYC).", "Together these used 11 vCPU-minutes."]}}